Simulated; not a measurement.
{"formula": "LaTi2Al20", "space_group": "Fd-3m", "property": "sound speeds, the Debye temperature, and rough estimates of the thermal conductivity", "method": {"name": "Christoffel's equation for sound, starting from the crystal as relaxed in BLYP", "program": "dft", "run_in": "BLYP", "by_quantity": ["Debye temperature, longitudinal speed of sound, transverse speed of sound: BLYP, from the elastic constants"], "in_general": "The elastic constants, from strained cells in the ground state's own method, give the speeds and the Debye temperature. Cahill's model gives the conductivity of a glass, and Slack's formula a rough one for the crystal, with no scattering calculated and the anharmonicity guessed from Poisson's ratio. In our test on 51 measured crystals, with r²SCAN's elastic constants, Slack's was typically off by a factor of 2.6, either way. The ground state's own program gives the stresses. Our own scripts fit the elastic constants to them, and apply the published formulas."}, "structure": {"origin_choice": 2, "cell": {"a": 14.979}, "sites": [["La", "8a", 0.125, 0.125, 0.125], ["Ti", "16d", 0.5, 0.5, 0.5], ["Al", "16c", 0, 0, 0], ["Al", "48f", 0.486, 0.125, 0.125], ["Al", "96g", 0.0592, 0.0592, 0.3252]], "relaxed_in": "BLYP", "starting_structure": "a measured one from the Crystallography Open Database"}, "values": {"longitudinal_sound_speed_of_a_polycrystal_in_km/s": 6.56, "shear_sound_speed_of_a_polycrystal_in_km/s": 3.96, "Debye_mean_of_the_sound_speeds_in_km/s": 4.38, "highest_sound_speed_in_any_direction_in_km/s": 6.69, "lowest_sound_speed_in_any_direction_in_km/s": 3.74, "acoustic_impedance_of_a_polycrystal_in_MRayl": 20.1, "Debye_temperature_from_the_elastic_constants_in_K": 495, "least_lattice_thermal_conductivity_at_300_K_by_Cahill's_model_in_W/(m_K)": 1.0, "lattice_thermal_conductivity_at_300_K_by_Slack's_formula_in_W/(m_K)": null}, "notes_on_the_results": {"notes": ["Sound, from the elastic constants by the DFT code's BLYP: in a polycrystal 6.56 km/s lengthwise and 3.96 in shear, from a bulk modulus of 67.9 GPa, a shear modulus of 48.0 GPa and a density of 3.06 g/cm³. Its acoustic impedance is 20.1 MRayl.", "The three waves' speeds in km/s are 6.39, 4.11 and 4.11 along a. Over all directions they range from 3.74 to 6.69.", "Debye temperature: 495 K, from a mean speed of 4.38 km/s, which is over the single crystal's directions and weights the slowest waves most.", "Cahill's model gives 1.00 W/(m K) at 300 K for the conductivity that its lattice would have as a glass, which is roughly the least that it could have.", "In BLYP it is a metal, whose electrons carry and scatter heat, so Slack's estimate is left out."]}, "run_times": {"this_calculation": ["BLYP relaxation in a fixed cell for the elastic constants, 2 runs (46 atoms, 7×7×7 k-mesh): 82 s (4 steps) and 2.1 min (5 steps) on 16 vCPUs (AMD EPYC)."]}}